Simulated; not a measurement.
{"formula": "MgCd7Te8", "space_group": "F-43m", "property": "shifts of the vibrations at Γ with pressure", "method": {"name": "harmonic modes at Γ, from force constants by displacements in r²SCAN+rVV10, in cells with 2% less and more volume, with the shape and atoms relaxed", "program": "The DFT code, with our own scripts for the modes and their slopes", "known_error": "In our tests on 14 insulators without moments, half of 62 measured slopes, all under 10 cm⁻¹ per GPa, were met within 0.4, and nine in ten within 1.1."}, "notes": ["A Grüneisen parameter is −d ln ν/d ln V, and a slope is that times the frequency over the bulk modulus, both at zero pressure and 0 K.", "Under 50 cm⁻¹ neither a Grüneisen parameter nor a slope counts as a value, since a small error in the forces can change them much.", "In our tests, two codes' Grüneisen parameters differed by up to 0.15 for lines above 170 cm⁻¹, and mostly by up to 0.4 for those from 90 to 150, and none under 90 was compared. For a line near 90 cm⁻¹ that pressure softens fast, they were −5.9 and −4.4.", "Polar modes are taken at their transverse frequencies.", "The values leave out spin–orbit coupling.", "The remaining notes are on the crystal's structure and ground state.", "The gap in r²SCAN+rVV10 is typically 20 to 30% too narrow, by our tests.", "With spin–orbit coupling a gap in r²SCAN+rVV10 is usually too narrow, so it needn't be nearer the real one than the gap without."], "caution": "The crystal's structure or ground state is in some doubt; see the notes after the results.", "values": {"highest_mode_slope_cm-1_per_GPa": 10.2, "highest_mode_gruneisen_parameter": 1.71, "least_gruneisen_parameter_of_modes_from_50_cm-1": 0.5, "modes": [{"frequency_cm-1": 27, "symmetry": "T1", "allowed_in": "neither Raman nor infrared", "gruneisen_parameter": null, "slope_cm-1_per_GPa": null, "kinetic_energy_and_motion": "Cd 53%, Te 47%"}, {"frequency_cm-1": 27, "symmetry": "E", "allowed_in": "Raman", "gruneisen_parameter": null, "slope_cm-1_per_GPa": null, "kinetic_energy_and_motion": "Cd 53%, Te 47%"}, {"frequency_cm-1": 28, "symmetry": "T2", "allowed_in": "Raman and infrared", "gruneisen_parameter": null, "slope_cm-1_per_GPa": null, "kinetic_energy_and_motion": "Cd 50%, Te 49%"}, {"frequency_cm-1": 33, "symmetry": "T1", "allowed_in": "neither Raman nor infrared", "gruneisen_parameter": null, "slope_cm-1_per_GPa": null, "kinetic_energy_and_motion": "Cd 61%, Te 39%"}, {"frequency_cm-1": 39, "symmetry": "T2", "allowed_in": "Raman and infrared", "gruneisen_parameter": null, "slope_cm-1_per_GPa": null, "kinetic_energy_and_motion": "Te 55%, Cd 38%"}, {"frequency_cm-1": 106, "symmetry": "A1", "allowed_in": "Raman", "gruneisen_parameter": 0.5, "slope_cm-1_per_GPa": 1.3, "kinetic_energy_and_motion": "Cd 61%, Te 39%"}, {"frequency_cm-1": 111, "symmetry": "T2", "allowed_in": "Raman and infrared", "gruneisen_parameter": 0.6, "slope_cm-1_per_GPa": 1.6, "kinetic_energy_and_motion": "Cd 51%, Te 48%"}, {"frequency_cm-1": 128, "symmetry": "A1", "allowed_in": "Raman", "gruneisen_parameter": 1.4, "slope_cm-1_per_GPa": 4.2, "kinetic_energy_and_motion": "Te 99%"}, {"frequency_cm-1": 130, "symmetry": "E", "allowed_in": "Raman", "gruneisen_parameter": 1.4, "slope_cm-1_per_GPa": 4.3, "kinetic_energy_and_motion": "Te 100%"}, {"frequency_cm-1": 133, "symmetry": "T2", "allowed_in": "Raman and infrared", "gruneisen_parameter": 1.3, "slope_cm-1_per_GPa": 4.1, "kinetic_energy_and_motion": "Cd 84%, Te 16%; stretches Cd–Te"}, {"frequency_cm-1": 141, "symmetry": "T2", "allowed_in": "Raman and infrared", "gruneisen_parameter": 1.8, "slope_cm-1_per_GPa": 6.0, "kinetic_energy_and_motion": "Cd 51%, Te 49%; stretches Cd–Te"}, {"frequency_cm-1": 143, "symmetry": "E", "allowed_in": "Raman", "gruneisen_parameter": 1.9, "slope_cm-1_per_GPa": 6.5, "kinetic_energy_and_motion": "Te 54%, Cd 46%; stretches Cd–Te"}, {"frequency_cm-1": 144, "symmetry": "T1", "allowed_in": "neither Raman nor infrared", "gruneisen_parameter": 1.9, "slope_cm-1_per_GPa": 6.6, "kinetic_energy_and_motion": "Te 53%, Cd 47%; stretches Cd–Te"}, {"frequency_cm-1": 145, "symmetry": "A1", "allowed_in": "Raman", "gruneisen_parameter": 1.7, "slope_cm-1_per_GPa": 6.0, "kinetic_energy_and_motion": "Te 62%, Cd 38%; stretches Cd–Te"}, {"frequency_cm-1": 146, "symmetry": "T2", "allowed_in": "Raman and infrared", "gruneisen_parameter": 1.9, "slope_cm-1_per_GPa": 6.4, "kinetic_energy_and_motion": "Te 57%, Cd 43%; stretches Cd–Te"}, {"frequency_cm-1": 148, "symmetry": "T2", "allowed_in": "Raman and infrared", "gruneisen_parameter": 1.9, "slope_cm-1_per_GPa": 6.7, "kinetic_energy_and_motion": "Te 61%, Cd 39%; stretches Cd–Te"}, {"frequency_cm-1": 148, "symmetry": "T1", "allowed_in": "neither Raman nor infrared", "gruneisen_parameter": 2.0, "slope_cm-1_per_GPa": 7.2, "kinetic_energy_and_motion": "Te 61%, Cd 39%; stretches Cd–Te"}, {"frequency_cm-1": 250, "symmetry": "T2", "allowed_in": "Raman and infrared", "gruneisen_parameter": 1.71, "slope_cm-1_per_GPa": 10.2, "kinetic_energy_and_motion": "Mg 89%; stretches Mg–Te"}], "bulk_modulus_GPa": 42}, "structure": {"cell": {"a": 13.013}, "sites": [["Mg", "4a", 0, 0, 0], ["Cd", "4b", 0.5, 0.5, 0.5], ["Cd", "24g", 0.0007, 0.25, 0.25], ["Te", "16e", 0.1236, 0.1236, 0.1236], ["Te", "16e", 0.625, 0.625, 0.625]], "relaxed_in": "r²SCAN+rVV10", "starting_structure": "an ordered model of a disordered alloy, made by putting other elements into a structure from the Materials Project or the Crystallography Open Database and relaxing it with the learned potential PET-OMat"}, "ground_state": {"method": "r²SCAN+rVV10", "program": "dft", "energy_above_hull_meV_per_atom": 1, "magnetic_order": "none"}, "notes_on_the_results": {"notes": ["A separate calculation of its harmonic spectrum, by frozen waves, found no imaginary mode at its own wavevectors.", "The remaining notes are on the crystal's structure and ground state.", "The ground state's band edges weren't searched for again with spin–orbit coupling, so its gap with that may be too wide."]}, "run_times": {"this_property": ["r²SCAN+rVV10 relaxation in a fixed cell, 3 runs (16 atoms, 4×4×4 k-mesh): from 14 s (2 steps) to 16 s (3 steps) on 16 vCPUs (AMD EPYC), summing to 45 s.", "r²SCAN+rVV10 finite-difference Γ-point phonons with their ground state, 4 runs (16 atoms): from 2.4 min (4×4×4 k-mesh) to 6.7 min (6×6×6 k-mesh) on 16 vCPUs (AMD EPYC), summing to 21 min.", "Together these used 5.8 vCPU-hours."]}}